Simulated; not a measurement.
{"material": "Pm-3m Ni₃Ge(110) on Cmcm CaAg(111)", "family": "joints between two conductors", "design": {"substrate": "CaAg", "film": "Ni3Ge", "fit": 1}, "method": "One abrupt interface between two stoichiometric slabs in vacuum, at 0 K, with the film strained to the substrate. Indices are on the axes of each space group's standard setting. Each crystal was relaxed beforehand in r²SCAN+rVV10 in VASP. The learned potential PET-MAD ranked its faces and endings, and with D3 chose the arrangement, and but for magnetic metals and some other magnets set the film's thinning and inner displacements and each slab's far face, which DFT holds as they are. r²SCAN+rVV10 in our DFT code (PAW, 480 eV, dipole correction) relaxed up to 6 Å on each side of the interface, and the same atoms of each slab alone, for up to three pairs of endings. The values are those of the pair with the highest work of separation less the cost of its two cuts, which is the potential's less what the bare slabs gain in DFT.", "check_against_measurements": {"summary": "The works were compared with published values for 30 pairs. The 6 pairs of solid elements, whose values rest on estimated surface energies, were 0.27 J/m² off (root mean square), but the 24 of a metal on a carbide, nitride or boride, mostly measured as liquid drops and then raised by 28% (the median by which the solid metals' calculated surface energies exceed their liquids' measured surface tensions), were 1.3 J/m² too high on average, and their differences hardly beat predicting none (1.15 against 1.26 J/m²). The work functions of 41 faces, nearly all of elements, were 0.31 eV off, and 0.11 eV too low on average. Works between other compounds, and the distance, are unchecked. About a fifth of the library was added after this comparison: most of its magnets, ordered alloys and semimetals, every crystal of over 24 atoms, and those with Pr, Nd or a noble gas.", "properties": {"work of separation": {"bar": "missed, with an error in a change of 1.18 J/m², against a bar of 0.45 and 1.44 for predicting no change", "least_change_taken_as_resolved": "1.45 J/m²"}, "contact potential": {"bar": "missed, with an error in a change of 0.41 eV, against a bar of 0.30 and 0.82 for predicting no change", "least_change_taken_as_resolved": "0.45 eV"}}}, "warnings": ["Nothing tests how far the two crystals would react in time, or whether this interface could be grown. Other faces, endings or oxygen contents can give very different values."], "substrate": {"formula": "CaAg", "space_group": "Cmcm", "lattice_lengths_A": [3.979, 11.276, 4.695], "face": "(111)", "cells_in_the_ending": 1, "outer_planes_before_relaxing": "CaAg, CaAg at 0.9 Å, CaAg at 3.0 Å", "on_the_relaxed_bare_face": "each element's outermost atom lies at a depth of 0.0 Å for Ag and 0.1 Å for Ca", "bare_work_function_eV": 3.18}, "film": {"formula": "Ni3Ge", "space_group": "Pm-3m", "lattice_lengths_A": [3.523, 3.523, 3.523], "face": "(110)", "cells_in_the_ending": 1, "outer_planes_before_relaxing": "Ni₂, NiGe at 1.2 Å, Ni₂ at 2.5 Å", "on_the_relaxed_bare_face": "each element's outermost atom lies at a depth of 0.0 Å for Ni and 1.0 Å for Ge", "note": "The lattice lengths are the unstrained crystal's, and the bare levels the strained film's.", "bare_work_function_eV": 4.31}, "fit": "4 cells of Ni₃Ge(110) on 2 of CaAg(111), with [1-1-1] along [10-1], in 71.9 Å² and 112 atoms; the film is strained by +3.5% and −1.1% in the plane and −0.8% along its normal", "values": {"work_of_separation_J_per_m2": 2.73, "shortest_distance_across_A": 2.54, "contact_potential_eV": 1.13}, "standard_errors": {}, "definitions": {"work_of_separation_J_per_m2": "The energy to part the interface into two relaxed slabs, with the film still strained.", "shortest_distance_across_A": "The shortest distance between an atom of the substrate and one of the film.", "contact_potential_eV": "The film's work function less the substrate's, on the bare faces that join."}, "search": ["the learned potential PET-MAD, with D3's dispersion, relaxed 32 placings of 2 pairs of endings, and has a work of separation of 2.87 J/m² for this one", "CaAg ends, before relaxing and in one cell of its face, in CaAg, CaAg at 0.9 Å, CaAg at 3.0 Å", "Ni₃Ge ends, before relaxing and in one cell of its face, in Ni₂, NiGe at 1.2 Å, Ni₂ at 2.5 Å"], "other_endings": ["in the same DFT with Ni₃Ge ending in NiGe, Ni₂ at 1.2 Å, NiGe at 2.5 Å, which ranks 0.75 J/m² behind: contact potential +1.57 eV and work of separation 1.99 J/m², with a bare work function of 4.75 eV for Ni₃Ge and Ni–Ca nearest across (its joined cell's furthest atom, of Ag, moved 0.79 Å)"], "bonding": "shortest distance across 2.54 Å (Ni–Ca, the film's atom first); contacts within 1.17 times their covalent radii and 0.7 Å of both atoms' shortest: Ni–Ca 18.1 per nm² at 2.54–3.19 Å, Ni–Ag 18.1 per nm² at 2.56–3.01 Å, Ge–Ca 1.4 per nm² at 3.03 Å", "structure": {"cell_A": [[1.324, 6.011, 0.0], [-11.958, 0.0, 0.0], [0.0, 0.0, 35.84]], "symbols": "Ag Ca Ca Ag Ag Ca Ca Ag Ag Ca Ca Ag Ag Ca Ca Ag Ag Ca Ca Ag Ag Ca Ca Ag Ag Ca Ca Ag Ag Ca Ca Ag Ni Ge Ni Ni Ni Ge Ni Ni Ni Ge Ni Ni Ni Ge Ni Ni Ni Ge Ni Ni Ni Ge Ni Ni Ni Ge Ni Ni Ni Ge Ni Ni Ni Ge Ni Ni Ni Ge Ni Ni Ni Ge Ni Ni Ni Ge Ni Ni Ni Ge Ni Ni Ni Ge Ni Ni Ni Ge Ni Ni Ni Ge Ni Ni Ni Ge Ni Ni Ni Ge Ni Ni Ni Ge Ni Ni Ni Ge Ni Ni", "substrate_atoms": 32, "positions_from_the_learned_potential_A": [[-2.83, 2.89, 6.95], [-4.2, 0.04, 7.07], [0.17, 3.58, 7.65], [-1.2, 0.75, 7.82], [-1.47, 5.33, 9.73], [-2.84, 2.49, 9.94], [-5.8, 0.02, 10.55], [0.14, 3.19, 10.76], [-1.35, 1.73, 12.78], [-1.37, 4.93, 12.94], [-4.32, 2.48, 13.12], [-4.4, 5.6, 13.65], [0.19, 3.78, 16.1], [-1.66, 0.71, 16.07], [-3.28, 4.15, 16.25], [-4.47, 1.19, 15.66], [-8.81, 2.89, 6.95], [-10.18, 0.04, 7.07], [-5.81, 3.58, 7.65], [-7.18, 0.75, 7.82], [-7.45, 5.33, 9.73], [-8.82, 2.49, 9.94], [-11.78, 0.02, 10.55], [-5.84, 3.19, 10.76], [-7.34, 1.9, 12.85], [-7.39, 5.05, 12.77], [-10.42, 2.45, 13.52], [-10.4, 5.61, 13.89], [-5.96, 3.73, 15.37], [-7.32, 1.03, 15.91], [-8.63, 4.48, 16.13], [-10.51, 1.33, 16.41], [-3.92, 4.43, 28.85], [-6.24, 0.67, 28.89], [-8.4, 1.03, 27.8], [-6.09, 4.82, 27.8], [-6.24, 0.67, 26.49], [-3.92, 4.43, 26.5], [-6.08, 4.8, 25.3], [-8.4, 1.04, 25.3], [-3.92, 4.42, 24.07], [-6.24, 0.67, 24.07], [-8.38, 1.03, 22.87], [-6.08, 4.79, 22.81], [-6.23, 0.65, 21.58], [-3.94, 4.41, 21.58], [-6.1, 4.8, 20.31], [-8.36, 1.06, 20.47], [-3.89, 4.42, 19.1], [-6.27, 0.64, 18.97], [-8.56, 0.88, 18.15], [-6.06, 4.73, 17.87], [-7.24, 2.93, 28.85], [-8.24, 5.18, 28.89], [-10.39, 5.54, 27.8], [-9.41, 3.31, 27.8], [-8.24, 5.18, 26.49], [-7.24, 2.92, 26.5], [-9.4, 3.3, 25.3], [-10.4, 5.55, 25.3], [-7.24, 2.92, 24.07], [-8.24, 5.18, 24.07], [-10.38, 5.56, 22.87], [-9.38, 3.3, 22.87], [-8.23, 5.18, 21.59], [-7.2, 2.92, 21.57], [-9.39, 3.28, 20.45], [-10.44, 5.54, 20.46], [-7.28, 2.86, 19.0], [-8.3, 5.03, 19.1], [-10.46, 5.56, 18.02], [-9.59, 3.11, 18.08], [-10.56, 1.42, 28.85], [0.4, 3.68, 28.89], [-1.76, 4.04, 27.8], [-0.77, 1.81, 27.8], [0.4, 3.67, 26.49], [-10.56, 1.42, 26.5], [-0.76, 1.79, 25.3], [-1.76, 4.05, 25.3], [-10.56, 1.42, 24.07], [0.4, 3.67, 24.07], [-1.79, 4.04, 22.85], [-0.79, 1.8, 22.87], [0.39, 3.68, 21.68], [-10.55, 1.42, 21.66], [-0.74, 1.84, 20.46], [-1.75, 4.09, 20.43], [-10.58, 1.29, 19.3], [0.44, 3.76, 19.27], [-1.52, 4.23, 18.07], [-0.57, 1.98, 18.07], [-0.6, 5.93, 28.85], [-2.92, 2.18, 28.89], [-5.08, 2.54, 27.8], [-4.09, 0.31, 27.8], [-2.92, 2.17, 26.49], [-0.6, 5.93, 26.5], [-4.08, 0.29, 25.3], [-5.08, 2.55, 25.3], [-0.6, 5.93, 24.07], [-2.92, 2.17, 24.07], [-5.08, 2.54, 22.8], [-4.09, 0.3, 22.85], [-2.94, 2.18, 21.54], [-0.62, 5.96, 21.63], [-4.11, 0.28, 20.41], [-5.1, 2.51, 20.27], [-1.92, 0.11, 19.19], [-2.86, 2.28, 18.9], [-5.12, 2.53, 17.81], [-4.06, 0.34, 18.03]], "relaxed_positions_A": [[-2.83, 2.89, 6.95], [-4.2, 0.04, 7.07], [0.17, 3.58, 7.65], [-1.2, 0.75, 7.82], [-1.47, 5.33, 9.73], [-2.84, 2.49, 9.94], [-5.8, 0.02, 10.55], [0.14, 3.19, 10.76], [-1.33, 1.71, 12.77], [-1.37, 4.92, 12.94], [-4.32, 2.47, 13.12], [-4.4, 5.6, 13.65], [0.19, 3.79, 16.11], [-1.67, 0.73, 16.09], [-3.27, 4.17, 16.26], [-4.5, 1.21, 15.67], [-8.81, 2.89, 6.95], [-10.18, 0.04, 7.07], [-5.81, 3.58, 7.65], [-7.18, 0.75, 7.82], [-7.45, 5.33, 9.73], [-8.82, 2.49, 9.94], [-11.78, 0.02, 10.55], [-5.84, 3.19, 10.76], [-7.33, 1.89, 12.85], [-7.39, 5.03, 12.78], [-10.42, 2.45, 13.55], [-10.41, 5.6, 13.91], [-5.94, 3.74, 15.38], [-7.34, 1.04, 15.9], [-8.63, 4.47, 16.15], [-10.52, 1.33, 16.43], [-3.92, 4.44, 28.87], [-6.24, 0.68, 28.91], [-8.39, 1.04, 27.82], [-6.08, 4.83, 27.82], [-6.24, 0.68, 26.51], [-3.92, 4.43, 26.52], [-6.08, 4.81, 25.32], [-8.4, 1.05, 25.32], [-3.92, 4.43, 24.09], [-6.24, 0.68, 24.09], [-8.38, 1.04, 22.89], [-6.07, 4.8, 22.83], [-6.23, 0.66, 21.59], [-3.94, 4.42, 21.59], [-6.1, 4.81, 20.32], [-8.36, 1.07, 20.48], [-3.88, 4.42, 19.12], [-6.28, 0.64, 18.98], [-8.56, 0.89, 18.15], [-6.07, 4.73, 17.89], [-7.24, 2.94, 28.87], [-8.24, 5.19, 28.91], [-10.39, 5.55, 27.82], [-9.4, 3.32, 27.82], [-8.24, 5.19, 26.51], [-7.24, 2.93, 26.52], [-9.4, 3.31, 25.32], [-10.4, 5.56, 25.32], [-7.24, 2.93, 24.09], [-8.24, 5.18, 24.09], [-10.38, 5.57, 22.89], [-9.37, 3.31, 22.88], [-8.22, 5.19, 21.59], [-7.2, 2.93, 21.57], [-9.39, 3.28, 20.46], [-10.44, 5.54, 20.48], [-7.29, 2.86, 19.0], [-8.32, 5.02, 19.11], [-10.47, 5.56, 18.02], [-9.61, 3.1, 18.09], [-10.56, 1.43, 28.87], [0.4, 3.69, 28.91], [-1.75, 4.05, 27.82], [-0.77, 1.82, 27.82], [0.4, 3.68, 26.51], [-10.56, 1.43, 26.52], [-0.76, 1.8, 25.32], [-1.76, 4.06, 25.32], [-10.56, 1.43, 24.09], [0.4, 3.68, 24.09], [-1.79, 4.05, 22.88], [-0.79, 1.8, 22.89], [0.4, 3.69, 21.71], [-10.55, 1.43, 21.68], [-0.73, 1.86, 20.48], [-1.74, 4.09, 20.45], [-10.58, 1.28, 19.32], [0.45, 3.78, 19.29], [-1.51, 4.26, 18.09], [-0.55, 2.0, 18.09], [-0.6, 5.94, 28.87], [-2.92, 2.19, 28.91], [-5.07, 2.55, 27.82], [-4.09, 0.32, 27.82], [-2.92, 2.18, 26.51], [-0.6, 5.94, 26.52], [-4.08, 0.3, 25.32], [-5.08, 2.56, 25.32], [-0.6, 5.94, 24.09], [-2.92, 2.18, 24.09], [-5.08, 2.55, 22.82], [-4.08, 0.31, 22.87], [-2.94, 2.19, 21.54], [-0.62, 5.96, 21.64], [-4.11, 0.29, 20.42], [-5.1, 2.52, 20.28], [-1.91, 0.14, 19.21], [-2.84, 2.3, 18.91], [-5.11, 2.55, 17.83], [-4.06, 0.36, 18.05]], "largest_force_eV_per_A": 0.025}, "run_times": ["structure search with the learned potential PET-MAD and D3 (112 atoms): 333 s on 16 vCPUs (AMD EPYC).", "r²SCAN+rVV10 relaxation of a slab in our DFT code, 5 runs (32 to 112 atoms): 47 to 448 s each on 16 vCPUs (AMD EPYC, Intel Xeon).", "r²SCAN+rVV10 single point of a slab in our DFT code, 5 runs (32 to 112 atoms): 73 to 856 s each on 16 vCPUs (AMD EPYC, Intel Xeon)."]}